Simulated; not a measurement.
{"property": "adsorption energy", "adsorbate": "H2O", "adsorbate_name": "water", "adsorbate_formula": "H2O", "surface": "bare anatase TiO₂(001)", "series": ["Adsorption of the hydrides of C, N, O and F on bare anatase TiO₂(001), changing the element", "Adsorption of water and the alcohols, ROH, on bare anatase TiO₂(001), changing the group R", "Adsorption of OHx on bare anatase TiO₂(001), changing the number of H", "Adsorption of oxidants on bare anatase TiO₂(001), changing the oxidant", "Adsorption of H2O on bare TiO₂ and SrTiO₃, changing the form and face", "Adsorption of H2O on anatase TiO₂(001), changing how the surface is ended"], "definition": "The energy of the slab with one adsorbate, less those of the relaxed clean slab and the free adsorbate, so that a negative one means binding. It has no zero-point, thermal or spin–orbit term.", "method": "Plane-wave PAW DFT, with a dipole correction and Gaussian smearing of 0.01 eV, extrapolated to none. r²SCAN+rVV10 relaxed the slabs at a cutoff of 570 eV with a shifted 2×2 mesh. rev-vdW-DF2, RPBE-D3, HSE06-D3 and ωB97M-V are self-consistent single points on those structures, at 510 eV (570 for ωB97M-V). D3 is the dftd3 library's, with zero damping for RPBE and Becke–Johnson damping for HSE06. The free adsorbate is in a box, at Γ. The DFT code's cutoffs are the middle of a smooth edge, and its single points have its search for lower electronic states. The slab's runs have no spin, and that with the adsorbate was tested for a magnetic state.", "slab": "The slab was cut from the bulk crystal, with 4 trilayers, of which the lowest 2 are held. Its back is bare and relaxed. Its cell has 72 O and 36 Ti, and one adsorbate on one side, which is 0.78 per nm².", "search": "The learned potential PET-MAD with D3 proposed poses from 80 starts and 24 further moves, and a second search proposed other sites for a product. DFT took a few steps in 16 trials, and went on to relax 13. The search was for the whole molecule, and didn't look for its reactions, whose products may lie much lower. Starts were put in contact, so a barrier may lie between the gas and a structure here.", "known_errors": "Against 25 measured energies of small molecules on bare MgO, TiO₂ and ZnO, r²SCAN+rVV10 passed our check. It missed them by 0.12 eV on average (20% of their mean), always binding too strongly, and changes between like cases by 0.08 eV (23%). The other methods' errors in the energies were 9% in rev-vdW-DF2, 17% in RPBE-D3, 24% in HSE06-D3 and 19% in ωB97M-V. In 76 adsorptions of molecules on silicon and, less often, its oxide and nitride, mostly weak ones, the mean differences from our values corrected to CCSD(T) were 8% (0.05 eV) for r²SCAN+rVV10, 10% for rev-vdW-DF2, 12% for ωB97M-V, 15% for RPBE-D3 and 17% for HSE06-D3. In 70 random cases, two searches that were at least as thorough as this one differed by over 0.05 eV in five (by up to 1.2 eV, or about 50%), and in a sixth only one of them found a minimum with the molecule whole. So a lower structure is missed in a few per cent or more. In 25 cases, 1.3 to 2 times the area moved the energy by 0.02 eV on average (1%), and 0.19 at most. In 27 cases on nine crystalline faces, a slab half as thick again moved it by 0.01 eV on average (1%) and 0.08 at most, but on rutile TiO₂(110) the thickness moved it by up to 0.3 eV (12%).", "notes": ["This slab is the plain cut, which leaves out any reconstruction of the real clean face. An adsorbate can open its strained Ti–O–Ti bridges.", "The energies here count from a higher, metastable form."], "adsorption_energy_eV": {"r²SCAN+rVV10": -0.85, "rev-vdW-DF2": -0.73, "RPBE-D3": -0.71, "HSE06-D3": -0.89, "ωB97M-V": -0.81}, "agreement": "The 5 functionals agree on the sign. They span 0.18 eV, or 21% of r²SCAN+rVV10's value.", "lower_product_from_another_start": {"about": "So in r²SCAN+rVV10 the whole adsorbate is at best metastable. The barrier to this wasn't calculated and may be high, and other products may lie lower.", "binding": "It is split into OH (bonded to the surface's Ti) and H (bonded to the surface's O). Within the adsorbate 1 O–H bond opened. Within the slab 1 Ti–O bond opened.", "energy_from_the_same_zero_eV": {"r²SCAN+rVV10": -2.11, "rev-vdW-DF2": -1.9, "RPBE-D3": -1.75, "HSE06-D3": -2.19, "ωB97M-V": -2.05}}, "in_r²SCAN+rVV10": {"geometry": {"about": "A bond here is a distance within 0.4 Å of the sum of two covalent radii, or 0.3 Å with H.", "binding": "Its O is bonded to 1 Ti of the surface. It donates 1 hydrogen bond. Within the slab 1 Ti–O bond opened.", "bonds_to_the_surface": {"adsorbate O (which had bonds to 2 H) to surface Ti (which had bonds to 5 O)": {"ang": [2.17], "bond_index_ICOBI": [0.35]}}, "hydrogen_bonds_ang": [{"adsorbate O–H···O": 1.7}], "height_of_its_lowest_O_over_the_outermost_O_ang": 1.4, "its_most_changed_bonds_free_and_adsorbed_ang": {"O–H": [[0.96, 1.007], [0.96, 0.964]]}, "angles_free_and_adsorbed_deg": {"at its bonded O": [[104.4], [103.4]]}, "largest_move_in_the_slab_but_for_H_ang": {"O": 1.45}, "shortest_distance_to_its_periodic_images_ang": 10.08}, "parts_of_the_energy_eV": {"straining_the_slab": 0.66, "straining_the_adsorbate": 0.05, "joining_the_two_in_those_shapes": -1.56}, "rVV10's_term_within_the_whole_eV": -0.07, "bader_charges_e": {"net_on_the_adsorbate's_atoms": 0.05, "at_its_closest_bonds_before_and_after": {"adsorbate O (which had bonds to 2 H)": [-1.14, -1.19], "surface Ti (which had bonds to 5 O)": [2.29, 2.33]}}, "dipole_of_the_free_adsorbate_debye": 1.84, "shift_of_the_vacuum_level_on_adsorption_eV": 0.13, "vibrations": {"about": "Harmonic and unscaled. The slab is fixed but for atoms bonded to the adsorbate (unless 6.5 or more times as heavy as their partner), so some modes are partly the slab's. The zero-point change is with all of it fixed. The adsorbed list has only modes with over 12% of their kinetic energy on the adsorbate. Modes against the surface are rough, and those under 100 cm⁻¹ aren't listed.", "free_per_cm": [3914, 3808, 1639], "adsorbed_per_cm": [3806, 2944, 1675, 931, 674, 416, 399, 361, 323, 260, 188, 163], "change_of_zero_point_energy_on_adsorption_eV": 0.11}, "structure": {"about": "In Å, from the slab's nearest atom, with z along the outward normal.", "cell_ang": [[11.325, 0.0, 0.0], [0.0, 11.325, 0.0], [0.0, 0.0, 25.0]], "adsorbate": ["O -2.56 0.60 0.63", "H -1.58 0.42 0.48", "H -2.86 -0.18 1.11"], "nearest_atoms_of_the_slab": ["O 0.00 0.00 0.00", "Ti -3.48 0.51 -1.33", "O -1.67 0.92 -1.85", "O -3.54 -1.23 -0.97", "Ti 0.24 1.04 -1.28", "O -3.57 2.81 -0.90", "O 0.24 2.85 -0.71", "O -5.37 0.76 -1.75", "Ti -3.52 -3.19 -1.46", "O -1.54 -2.97 -1.78", "Ti 0.25 -3.51 -1.56"]}}, "orbital_levels_from_the_vacuum_eV": {"about": "A thin slab's edges differ from a thick crystal's, and may be those of either face. An empty level within 1.2 eV of the vacuum is left out.", "r²SCAN+rVV10": {"clean_slab_over_the_whole_zone": {"highest_filled": -6.82, "lowest_empty": -4.43}, "free_adsorbate": {"highest_filled": -7.59}, "clean_slab_on_the_mesh": {"highest_filled": -6.86, "lowest_empty": -4.22}, "with_the_adsorbate_on_the_mesh": {"highest_filled": -7.0, "lowest_empty": -4.35, "shares_of_those_on_the_adsorbate": [0.0, 0.0]}}, "HSE06": {"clean_slab_over_the_whole_zone": {"highest_filled": -7.5, "lowest_empty": -3.97}, "free_adsorbate": {"highest_filled": -8.68}, "clean_slab_on_the_mesh": {"highest_filled": -7.55, "lowest_empty": -3.75}, "with_the_adsorbate_on_the_mesh": {"highest_filled": -7.71, "lowest_empty": -3.91, "shares_of_those_on_the_adsorbate": [0.0, 0.0]}}}, "runs_below": "They are those on the slab with its adsorbate, and any that ran out of memory. The references' had like inputs, and are left out with their warnings. The first steps were stopped after six on purpose, which the DFT code can call a failure.", "run_times": ["search for poses with the learned potential PET-MAD-S 1.6.0 and D3 (111 atoms): 1,325 s on 16 vCPUs (AMD EPYC).", "r²SCAN+rVV10 first steps from several poses in the DFT code, 5 runs (111 atoms): 318 to 902 s each on 8 vCPUs (AMD EPYC, Intel Xeon).", "r²SCAN+rVV10 relaxation, 13 runs (111 atoms): 155 to 1,036 s each on 8 vCPUs (AMD EPYC, Intel Xeon).", "relaxations with a learned potential, and not DFT (111 atoms): 29 s on one shared H100.", "r²SCAN+rVV10 forces at displaced structures, for vibrations, in the DFT code (111 atoms): 1,222 s on 8 vCPUs (AMD EPYC).", "r²SCAN+rVV10 single point, 2 runs (111 atoms): 193 to 327 s each on 16 vCPUs (AMD EPYC).", "rev-vdW-DF2 and RPBE single points, 2 runs (111 atoms): 120 to 287 s each on 8 vCPUs (AMD EPYC).", "run in the DFT code that needed more memory, 2 runs: 631 to 1,064 s each on 8 vCPUs (AMD EPYC).", "HSE06 single point (111 atoms): 736 s on 16 vCPUs (AMD EPYC).", "ωB97M-V single point (111 atoms): 2,497 s on 16 vCPUs (AMD EPYC).", "HSE06 single point (111 atoms): 26 s on one H200.", "ωB97M-V single point (111 atoms): 66 s on one H200."]}